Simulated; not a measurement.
{"formula": "KNaAgP", "space_group": "P2_1/m", "property": "band gap", "method": {"name": "HSE06, without phonons or spin–orbit coupling, but for the values that name the coupling", "program": "dft", "known_error": "In our tests on 80 compounds of Cu or Ag, HSE06 missed the measured gap by 0.35 eV on average, and was usually too narrow."}, "notes": ["HSE06's band edges were sought on its k-mesh, at points where the ground state's bands lie at or near their edges, and where its own levels pointed to a narrower gap. So a place that symmetry doesn't fix is usually taken from those bands, and is only rough.", "Coordinates of k are in the reciprocal axes of the conventional cell."], "values": {"band_gap_eV": 1.5, "gap_type": "indirect", "valence_top_at": "zone-boundary point k = (0, 0, 0.5)", "conduction_bottom_at": "Γ", "least_direct_gap_eV": 1.97, "least_direct_gap_at": "near k = (0.01, 0, −0.2)", "band_gap_with_spin_orbit_eV": 1.49}, "structure": {"cell": {"a": 5.727, "b": 5.63, "c": 6.209, "beta": 102.64}, "sites": [["K", "2e", 0.4521, 0.25, 0.811], ["Na", "2e", 0.8189, 0.25, 0.4879], ["Ag", "2a", 0, 0, 0], ["P", "2e", 0.2415, 0.25, 0.2858]], "relaxed_in": "r²SCAN+rVV10", "starting_structure": "a calculated one from the Open Quantum Materials Database"}, "ground_state": {"method": "r²SCAN+rVV10", "program": "dft", "energy_above_hull_meV_per_atom": 18, "band_gap_eV": 1.15, "magnetic_order": "none"}, "notes_on_the_results": {"notes": ["The gap with spin–orbit coupling is HSE06's, less the 0.01 eV that the coupling takes from the gap in r²SCAN on this structure."]}, "run_times": {"this_property": ["HSE06 single point with band energies (8 atoms, 80 k-points, bands at 5 k-points): 18 s on 16 vCPUs (Intel Xeon).", "r²SCAN single point, 2 runs (8 atoms): 6 s (48 k-points) and 17 s (200 k-points) on 4 vCPUs (Intel Xeon).", "r²SCAN single point with band energies, 3 runs (8 atoms, 48 k-points): from 9 s (bands at 10 k-points) to 14 s (bands at 124 k-points) on 4 vCPUs (Intel Xeon), summing to 33 s.", "r²SCAN+SOC single point with band energies (8 atoms, 48 k-points, with a search for the band edges over many further k-points): 7 s on 16 vCPUs (Intel Xeon).", "Together these used 10 vCPU-minutes.", "Of these, the runs added for a study of the band edges with spin–orbit coupling (methods run: r²SCAN, r²SCAN+SOC) used 5.6 vCPU-minutes.", "A calculation may also rest on runs that weren't added for it."]}}